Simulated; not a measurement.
{"formula": "C13H15N3O2", "space_group": "P-1", "property": "spin–orbit splittings at the band edges", "method": {"name": "r²SCAN with spin–orbit coupling", "program": "dft", "known_error": "In our tests on 11 semiconductors with no atom heavier than tellurium, r²SCAN's split-off energies were typically 5% under the measured ones (in Carrier and Wei, arXiv:cond-mat/0403409), while its gaps are usually too narrow, and its spin splittings have had only one test against measurement (Sakano et al., arXiv:1205.3005)."}, "notes": ["The bands, and so the gap, were made self-consistent with spin–orbit coupling, with no atom moved.", "The crystal has an inversion, which with time reversal keeps every level twofold, so no band's spins are split.", "Coordinates of k are in the reciprocal axes of the conventional cell.", "The remaining notes are on the crystal's structure and ground state.", "In a crystal of molecules, the gap in r²SCAN+rVV10 was typically 35 to 45% narrower than by G₀W₀ in our tests."], "structure": {"cell": {"a": 7.051, "b": 8.324, "c": 10.501, "alpha": 98.31, "beta": 108.84, "gamma": 97.32}, "sites": [["C", "2i", 0.104, 0.0207, 0.1792], ["C", "2i", 0.1736, 0.492, 0.7818], ["C", "2i", 0.1718, 0.4204, 0.8926], ["C", "2i", 0.189, 0.2019, 0.233], ["C", "2i", 0.2589, 0.7964, 0.4955], ["C", "2i", 0.2631, 0.667, 0.5649], ["C", "2i", 0.2637, 0.5111, 0.0267], ["C", "2i", 0.267, 0.1106, 0.5708], ["C", "2i", 0.2715, 0.6562, 0.8047], ["C", "2i", 0.271, 0.938, 0.5918], ["C", "2i", 0.2679, 0.4394, 0.1475], ["C", "2i", 0.3568, 0.676, 0.0481], ["C", "2i", 0.3619, 0.7482, 0.9386], ["H", "2i", 0.0534, 0.9997, 0.8903], ["H", "2i", 0.0957, 0.4227, 0.6781], ["H", "2i", 0.0964, 0.2934, 0.8752], ["H", "2i", 0.098, 0.2605, 0.286], ["H", "2i", 0.1046, 0.9625, 0.266], ["H", "2i", 0.1246, 0.1188, 0.492], ["H", "2i", 0.1956, 0.9621, 0.1268], ["H", "2i", 0.2544, 0.7868, 0.3911], ["H", "2i", 0.2793, 0.1906, 0.6661], ["H", "2i", 0.2891, 0.4854, 0.4315], ["H", "2i", 0.3468, 0.224, 0.303], ["H", "2i", 0.3482, 0.4494, 0.5919], ["H", "2i", 0.3924, 0.157, 0.5382], ["H", "2i", 0.428, 0.7466, 0.1519], ["H", "2i", 0.4358, 0.875, 0.9543], ["O", "2i", 0.1838, 0.2797, 0.1169], ["O", "2i", 0.3436, 0.5183, 0.2657], ["N", "2i", 0.2583, 0.5031, 0.5202], ["N", "2i", 0.2741, 0.7336, 0.6953], ["N", "2i", 0.2827, 0.9025, 0.7129]], "relaxed_in": "r²SCAN+rVV10", "starting_structure": "a measured one from the Crystallography Open Database"}, "values": {"r²SCAN_gap_without_the_coupling_eV": 2.53, "r²SCAN_gap_with_the_coupling_eV": 2.53, "valence_top_at": "zone-boundary point k = (0.5, 0, 0)", "conduction_bottom_at": "zone-boundary point k = (0.5, −0.5, 0)", "valence_spin_splitting_meV": 0, "valence_spin_splitting_coefficient_α_eV_Å": 0, "conduction_spin_splitting_meV": 0, "conduction_spin_splitting_coefficient_α_eV_Å": 0}, "ground_state": {"method": "r²SCAN+rVV10", "program": "dft", "energy_above_hull_meV_per_atom": 184, "magnetic_order": "none"}, "notes_on_the_results": {"notes": ["Without the coupling, neither edge is a threefold level that lies clear of the other bands, so no split-off energy is given.", "The remaining notes are on the crystal's structure and ground state.", "Its volume ends 5% smaller than in the measured structure from which it began. The calculation leaves out thermal and zero-point expansion."]}, "run_times": {"this_property": ["r²SCAN single point, 2 runs (66 atoms): 14 s (24 k-points) and 20 s (72 k-points) on 16 vCPUs (Intel Xeon).", "r²SCAN single point with band energies, 2 runs (66 atoms, 24 k-points): 28 s (bands at 29 k-points) and 33 s (bands at 54 k-points) on 16 vCPUs (Intel Xeon).", "r²SCAN+SOC single point with band energies (66 atoms, 24 k-points, with a search for the band edges over many further k-points): 56 s on 16 vCPUs (Intel Xeon).", "Together these used 40 vCPU-minutes."]}}